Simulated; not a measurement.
{"formula": "C2H2O4Pb", "space_group": "P2_12_12_1", "property": "Pockels effect", "method": {"name": "r²SCAN perturbation theory for χ⁽²⁾, the Raman tensors and the Born charges, and r²SCAN+rVV10 finite displacements for the vibrations at Γ, in a clamped cell at 0 K and at low optical frequency", "program": "The DFT code, with our own scripts for combining those by Veithen, Gonze and Ghosez's formula", "known_error": "In our tests on ten bulk crystals with gaps over 1.5 eV in r²SCAN, a main entry was typically 16% from the measured one and 0.6 to 1.3 times it, but three or four times off against films of AlN and GaN, and other entries were rougher."}, "notes": ["r is in Voigt's notation, with x, y and z along a, b and c. Symmetry gives the entries that aren't listed, and all change sign in the inverted crystal.", "Each largest value is over all polarisations of the light and directions of the field. The field's sense, which isn't given, is the one that makes r positive, and its parts' signs follow that.", "A field E changes the refractive index n by −n³rE/2.", "The values leave out spin–orbit coupling.", "The remaining notes are on the crystal's structure and ground state.", "The gap in r²SCAN+rVV10 is typically 20 to 30% too narrow, by our tests.", "With spin–orbit coupling a gap in r²SCAN+rVV10 is usually too narrow, so it needn't be nearer the real one than the gap without."], "values": {"largest_r_pm_per_V": 1.26, "largest_n3r_pm_per_V": 7.82, "largest_n3r_over_the_permittivity_along_the_field_pm_per_V": 0.57, "of_the_largest_r": {"light_polarised": "at θ = 90° from z and φ = 45° from x", "field": "along c", "electrons_part_pm_per_V": -0.05, "ions_part_pm_per_V": 1.31, "clamped_permittivity_along_the_field": 13.8, "vibrations_that_give_most": [{"frequency_cm-1": 153, "part_pm_per_V": 0.97, "kinetic_energy": "58% on O, 26% on C and 14% on H"}, {"frequency_cm-1": 166, "part_pm_per_V": 0.61, "kinetic_energy": "74% on O and 19% on C"}, {"frequency_cm-1": 126, "part_pm_per_V": -0.51, "kinetic_energy": "56% on O, 25% on C and 12% on Pb"}]}, "r_pm_per_V": {"r63": 1.26, "r52": 0.43, "r41": -0.31}, "electrons_parts_pm_per_V": {"r63": -0.05, "r52": -0.05, "r41": -0.05}, "ions_parts_pm_per_V": {"r63": 1.31, "r52": 0.48, "r41": -0.26}, "refractive_indices_for_light_polarised": {"along a": 1.869, "along b": 1.805, "along c": 1.836}}, "structure": {"cell": {"a": 6.413, "b": 7.418, "c": 8.629}, "sites": [["Pb", "4a", 0.07, 0.2355, 0.3336], ["H", "4a", -0.0238, 0.0161, 0.7852], ["H", "4a", 0.2479, 0.8092, 0.4866], ["C", "4a", 0.0687, 0.1009, 0.7065], ["C", "4a", 0.2528, 0.6603, 0.4879], ["O", "4a", 0.019, 0.7325, 0.8578], ["O", "4a", 0.1494, 0.579, 0.3864], ["O", "4a", 0.1397, 0.4137, 0.0924], ["O", "4a", 0.243, 0.944, 0.1859]], "relaxed_in": "r²SCAN+rVV10", "starting_structure": "a measured one from the Crystallography Open Database"}, "ground_state": {"method": "r²SCAN+rVV10", "program": "dft", "energy_above_hull_meV_per_atom": 133, "magnetic_order": "none"}, "notes_on_the_results": {"notes": ["The electrons' response keeps r²SCAN's own gap, which is about 4.2 eV on its k-mesh, though a mesh can miss the band edges. The cell is clamped, as above its acoustic resonances, so the part that a piezoelectric strain adds is left out.", "An assumed error of 0.06 eV/Å² in the force constants could change the largest r by about 0.39 pm/V.", "The product n³r is largest for about the same light and field as r.", "The ratio of n³r to the clamped permittivity along the field is largest for about the same light and field as r."]}, "run_times": {"this_property": ["r²SCAN DFPT Raman tensors and χ⁽²⁾ with their ground state (36 atoms, 18 k-points, 36-point k-mesh for the density and further k-points of its own for the field's response): 6 s on one H100 GPU.", "r²SCAN+rVV10 finite-difference Γ-point phonons with their ground state (36 atoms, 24 k-points): 6.4 min on 16 vCPUs (Intel Xeon).", "r²SCAN DFPT permittivity and Born charges with their ground state (36 atoms, 24 k-points, further k-points of its own for the field's response): 20 s on 16 vCPUs (Intel Xeon).", "Together these used 1.8 vCPU-hours and 6 s of an H100."]}}